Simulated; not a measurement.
{"formula": "Sn2OF5", "space_group": "C2/m", "property": "orbital make-up of the electronic states", "method": {"name": "r²SCAN, with Löwdin's projections of the states", "program": "our DFT code", "known_error": "In our tests on 61 crystals, our DFT code and VASP agreed within 0.05 eV on a centre and 1 point on a share nine times in ten, but another choice of orbitals often changes a share by 10 to 60% of itself, and typically moves a centre by 0.1 eV, or by 0.3 for an early metal's d and 0.7 for a metal's p."}, "notes": ["Our DFT code projects the states on free atoms' orbitals, made orthogonal by Löwdin's method, and our own script averages over energy, so counts and shares are approximate.", "A shell's centre is the mean energy of the middle 80% of its filled states, over all its element's atoms, and its marks are the means around their 10% and 90% points. Its count includes its share of the bonds, so a formally empty shell has one too.", "What a shell has below the lowest energy that is counted, as in the 2s bands of N, O and F, is left out, so its count can be short.", "Energies are from the valence-band top, and states are counted down to −12 eV, or −17 for Sn 5s. A shell may have gaps between its marks, so its centre is a mean and needn't be a level. Weight in a distant band can pull a mark far out, and the centre too.", "The shares of the highest filled and the lowest empty state are means over any states that are degenerate with them. Those within 0.3 eV can differ, since a flatter band nearby can outweigh that state.", "The rest of the states lies in shells that aren't named, such as most elements' outer s, or in no orbital, as between the atoms.", "These states are calculated without spin–orbit coupling, which would split Sn 5p.", "The remaining notes are on the crystal's structure and ground state.", "The gap of a halide in r²SCAN is typically 25 to 35% too narrow, by our tests."], "structure": {"cell": {"a": 9.185, "b": 6.685, "c": 8.33, "beta": 116.46}, "sites": [["Sn", "2a", 0, 0, 0], ["Sn", "2c", 0, 0, 0.5], ["Sn", "4i", 0.4718, 0, 0.1759], ["O", "4g", 0, 0.3053, 0], ["F", "4i", 0.1038, 0, 0.2609], ["F", "4i", 0.2225, 0, -0.0014], ["F", "4i", 0.2994, 0, 0.6473], ["F", "8j", 0.087, 0.2908, 0.7001]], "relaxed_in": "r²SCAN", "starting_structure": "a measured one from the Crystallography Open Database"}, "values": {"filled_shells": {"Sn 5s": {"electrons_per_atom": 0.9, "centre_eV": -5.05, "lower_mark_eV": -8.4, "upper_mark_eV": -0.1}, "Sn 5p": {"electrons_per_atom": 0.7, "centre_eV": -5.03, "lower_mark_eV": -6.6, "upper_mark_eV": -3.3}, "O 2p": {"electrons_per_atom": 5.0, "centre_eV": -3.3, "lower_mark_eV": -6.6, "upper_mark_eV": -1.9}, "F 2p": {"electrons_per_atom": 5.6, "centre_eV": -3.8, "lower_mark_eV": -6.1, "upper_mark_eV": -2.7}}, "shares_within_0.3_eV_of_the_valence_band_top_percent": {"Sn 5s": 57, "F 2p": 35, "Sn 5p": 2, "O 2p": 2, "the rest": 4}, "shares_within_0.3_eV_of_the_conduction_band_bottom_percent": {"Sn 5s": 52, "F 2p": 19, "Sn 5p": 13, "O 2p": 1, "the rest": 16}, "shares_of_the_highest_filled_state_percent": {"Sn 5s": 56, "F 2p": 36, "O 2p": 3, "Sn 5p": 2, "the rest": 3}, "shares_of_the_lowest_empty_state_percent": {"Sn 5s": 52, "F 2p": 18, "Sn 5p": 14, "the rest": 17}}, "ground_state": {"method": "r²SCAN", "program": "our DFT code", "energy_above_hull_meV_per_atom": 0, "magnetic_order": "none"}, "run_times": {"this_property": ["Our DFT code, r²SCAN single point with density of states (16 atoms, 5×5×5 k-mesh, 11×11×11 k-mesh for the density of states): 29 s on 16 vCPUs (AMD EPYC)."]}}